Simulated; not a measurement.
{"formula": "CsK2PuCl6", "space_group": "R3", "property": "relaxed structure and formation energy", "method": {"name": "r²SCAN+rVV10", "program": "dft", "known_error": "On compounds of Pa to Cm in our tests, with or without rVV10, it missed over 50 measured formation enthalpies by 0.07 to 0.08 eV per atom and 147 volumes by 2.2% on average."}, "notes": ["A learned potential took the relaxation's first steps, and DFT finished it. No distortion of lower symmetry was looked for, except any that an order of spins or orbitals brings, so the crystal may be unstable against one.", "The values with spin–orbit coupling rest on a further run, with no atom moved and the spins started along c. All the others leave it out. With Pa to Cm we haven't tested the coupling's effect on the formation energy against measurement, and it can differ much between functionals and between programs.", "The hull is built from a list of measured and predicted phases of these elements, in the same method. Most of those were relaxed by a learned potential and then loosely by DFT, which in a few left the potential's cell as it was.", "In our tests the cohesive energies of Th to Cm missed by up to 1 eV per atom.", "The density takes Pu's mass number as 244.", "A label such as K1 counts that element's sites, in the structure's order.", "The formation energy is relative to bcc Cs, bcc K, distorted δ-Pu (not its usual form, antiferromagnetic in r²SCAN+rVV10, unlike the real metal) and Cl₂ molecules.", "Our list of phases has no other structure of this formula, so none was compared.", "A partly filled 5f shell has several states in r²SCAN, and a calculation can end in one that is up to 0.1 eV per atom above the lowest, with another gap and another ranking of the magnetic orders.", "The moments on plutonium are the spins alone, without the orbital moment, which opposes the spin and is usually as large or larger. The real moments on plutonium, and their order, may be quite different, or they may vanish. With five 5f electrons plutonium's real moment is about 1 μB at most, and with six it is zero, so a larger spin here doesn't mean a larger real moment.", "Plutonium has no stable isotope, so this crystal is radioactive.", "With spin–orbit coupling a gap in r²SCAN+rVV10 is usually too narrow, so it needn't be nearer the real one than the gap without.", "r²SCAN+rVV10 can choose the wrong magnetic order, or give one to a crystal that really has none."], "caution": "Some of these results are doubtful; see the notes after them.", "structure": {"cell": {"a": 7.789, "c": 20.241}, "sites": [["Cs", "3a", 0, 0, 0], ["K", "3a", 0, 0, 0.2069], ["K", "3a", 0, 0, 0.7271], ["Pu", "3a", 0, 0, 0.5224], ["Cl", "9b", 0.0446, 0.3551, 0.119], ["Cl", "9b", 0.0898, 0.7099, 0.2763]], "relaxed_in": "r²SCAN+rVV10", "before_relaxation": {"source": "a calculated one from the Alexandria database", "space_group": "R3", "cell": {"a": 7.885, "c": 21.181}, "sites": [["Cs", "3a", 0, 0, 0], ["K", "3a", 0, 0, 0.2043], ["K", "3a", 0, 0, 0.7194], ["Pu", "3a", 0, 0, 0.5175], ["Cl", "9b", 0.0498, 0.3611, 0.1153], ["Cl", "9b", 0.0835, 0.695, 0.2679]]}}, "values": {"formation_energy_eV_per_atom": -2.371, "energy_above_hull_meV_per_atom": 65, "cohesive_energy_eV_per_atom": 3.79, "band_gap_eV": 1.14, "gap_is_direct": true, "least_direct_gap_eV": 1.14, "density_g_per_cm3": 3.13, "volume_Å3_per_atom": 35.45, "magnetic_order": "ferromagnetic", "kind_of_order_is_decided_in_this_method": false, "net_moment_μB_per_formula_unit": 5.0, "formation_energy_with_spin_orbit_eV_per_atom": -2.359, "band_gap_with_spin_orbit_eV": 0.99, "dimensions_of_bonding": 3, "is_polar": true, "nearest_neighbours_Å": {"Pu–Cl": 2.73, "K–Cl": 3.02, "Cs–Cl": 3.34}, "neighbours": {"Cs": "6 Cl (3 at 3.34 and 3 at 3.55 Å) [CsCl₆ octahedron, angles 79 to 109°]", "K1": "6 Cl (3 at 3.02 and 3 at 3.16 Å) [KCl₆ octahedron, angles 73 to 100°]", "K2": "6 Cl (3 at 3.10 and 3 at 3.16 Å) [KCl₆ octahedron, angles 70 to 106°]", "Pu": "6 Cl (3 at 2.73 and 3 at 2.74 Å) [PuCl₆ octahedron, angles 83 to 97°]", "Cl1": "1 Pu at 2.74 Å, 2 K at 3.10 and 3.16 Å and 1 Cs at 3.55 Å", "Cl2": "1 Pu at 2.73 Å, 2 K at 3.02 and 3.16 Å and 1 Cs at 3.34 Å"}, "lowest_mixture_of_other_formulas": [{"formula": "K2PuCl5", "space_group": "Pnma", "share_of_atoms": 0.533, "formation_energy_eV_per_atom": -2.459, "structure_is_from": "the Materials Project"}, {"formula": "Cs3PuCl6", "space_group": "C2/c", "share_of_atoms": 0.333, "formation_energy_eV_per_atom": -2.456, "structure_is_by_analogy": true}, {"formula": "KCl", "space_group": "Fm-3m", "share_of_atoms": 0.133, "formation_energy_eV_per_atom": -2.288, "structure_is_from": "the Materials Project"}], "energy_above_that_mixture_meV_per_atom": 65}, "notes_on_the_results": {"notes": ["The magnetic order is undecided, since the lowest states are too close to rank with confidence.", "A distortion to a lower symmetry strains the crystal by up to 0.5% and shifts atoms by up to 0.05 Å, which is averaged out in the structure that is given. Before that averaging, Pu has 6 Cl (1 at 2.72, 3 at 2.73 and 2 at 2.75 Å).", "The band gap is direct, at the zone-boundary point k = (0, 0.5, 1). Both edges of the gap belong to the majority spin. The valence bands are as high at the zone-boundary point k = (0.5, 0, 0.5), to within 0.01 eV. r²SCAN puts the filled 5f levels of plutonium too high and the empty ones too low, so the real gap may be much wider than r²SCAN's, as it was by 1.5 to 2 eV in our tests of three dioxides. Here k is in the reciprocal axes of the conventional cell."]}, "run_times": {"relaxation_and_ground_state": ["The learned potential PET-OMat, first guess at the structure, which DFT may not use (10 atoms): 9 s on 4 vCPUs (AMD EPYC).", "r²SCAN+rVV10 single point, 3 runs (10 atoms, spin-polarised): from 60 s (50 k-points, light settings) to 2.9 min (3×3×3 k-mesh) on 4 vCPUs (Intel Xeon), summing to 5.0 min.", "r²SCAN+rVV10 single point, 7 runs (spin-polarised): from 11 s (20 atoms, 25 k-points, light settings) to 4.8 min (40 atoms, 16 k-points, light settings) on 16 vCPUs, summing to 15 min.", "r²SCAN+rVV10 relaxation, 5 runs (spin-polarised): from 44 s (10 atoms, 5×5×5 k-mesh, 2 steps) to 14 min (20 atoms, 75 k-points, 2 steps) on 16 vCPUs, summing to 34 min.", "r²SCAN+rVV10 single point with band energies, 3 runs (10 atoms, spin-polarised): from 93 s (5×5×5 k-mesh, bands at 23 k-points) to 4.1 min (5×5×5 k-mesh, bands at 128 k-points) on 16 vCPUs, summing to 7.9 min.", "r²SCAN+rVV10+SOC single point with band energies, 2 runs (10 atoms, 3×3×3 k-mesh): 7.5 min (bands at 20 k-points) and 14 min (with a search for the band edges over many further k-points) on 16 vCPUs (Intel Xeon).", "Together these used 21 vCPU-hours."]}}